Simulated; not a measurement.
{"capacitor": "A film of wurtzite GaN (0001), 8 cation planes thick, at the polar bulk's lattice, between Cr(110) electrodes", "model": "It's a periodic stack at 0 K, which starts as one domain with abrupt, coherent interfaces, though the search may move their outermost anions. One slab of the electrode joins the film's top to the next image's bottom, which shorts the capacitor. The cell's area is 43.8 Å², each plane has 5 of the film's cations, and the electrodes are strained onto it. Unless a change is named, the film starts stoichiometric, in whole bilayers. Polarisation is counted from the flat, layered form's, so it points to the metal-polar face.", "method": "Plane-wave PAW DFT in VASP 6.6.1 at 520 eV, with 4 irreducible k-points, Gaussian smearing of 0.15 eV and no spin. For each face the learned potential PET-MAD proposed structures, from a basin-hopping search of the registry and the outermost atoms' places, at one orientation of the electrode. Where it found several low ones, they were ranked by three DFT steps each, in a film of 6 cation planes whose middle was held as in the bulk. The whole stack's atoms and its third cell vector were then relaxed in r²SCAN+rVV10, with PET-MAD proposing the steps. Every other method is a single point on that structure. A barrier is the distance from the Fermi level to the film's band edge, extrapolated to its outermost cations along the straight line of the electrostatic potential at its middle's atoms, whose slope is the field. In a polar (001) fluorite that line is fitted with a tail from each face, which falls to 31% a plane, so its field is the one that the middle would have without the faces' distortions. r²SCAN+rVV10's edges are those of a crystal that repeats the film's middle, on a Γ-centred mesh and without spin–orbit coupling. Each other method's edges are those, moved by its difference from r²SCAN+rVV10 in the bulk. r²SCAN+rVV10, PBEsol, LDA and RPBE, whose gaps are too small, are each self-consistent in the whole stack. The values with HSE06's edges keep r²SCAN+rVV10's potential and Fermi level in the stack. The polarisation is the Berry phase of the crystal that repeats the middle, and the displacement field adds the electrons' response to the film's field, by PBEsol's optical permittivity. A layer's offset is null where it lacks a fifth or more of the bulk's anions. A contact is a pair within 1.2 times the sum of its covalent radii, and isn't a bond where anions lie between two metals.", "known_errors": "These ideal interfaces miss our marks against measured ones, which are rough, oxidised and full of defects. Our 52 barriers with HSE06's edges are a mean of 0.6 eV (28%) off, counting three that we couldn't calculate as wholly wrong, and their changes between electrodes 0.47 eV (94%), with 71% of signs right. In GaN the Fermi level always came out too near the valence band, by up to 1.2 eV. In our own tests, HSE06 in the whole stack differed from its edges alone by a mean of 0.15 eV, and by up to 0.7 (25%). An electrode twice as thick moved two stacks' barriers by up to 0.07 eV (3%), and Quantum ESPRESSO matched VASP's PBEsol barriers to a mean of 0.01 eV (under 1%). The barriers' changes on switching also miss our mark. Eight are a mean of 0.7 eV (130%) from measured ones, which is worse than guessing no change. SrRuO₃'s screening length on BaTiO₃ is 2.1 and 3.4 times two measured ones. An electrode twice as thick moved two stacks' changes by 0.05 eV (14 and 10%). Faces of nearly the same energy can have very different barriers, and the search can miss a lower one. Between HfO₂, Hf₀.₅Zr₀.₅O₂ and ZrO₂ on one electrode, beyond the usual shift between those films, 30% of the barriers differed by over 0.25 eV (14% of their mean), and the worst by 2.5 eV, which can reverse the change on switching. So such a difference may come from the face that was found, and not from the film or electrode.", "numerical_checks": "The relaxation took 5 DFT points, and left a largest force of 0.030 eV/Å. A single point with spin ended with moments of up to 2.17 µB, on Cr, and an energy 6.322 eV a cell lower. A finer k-mesh moves PBEsol's barriers by up to 0.001 eV (0.1% of its gap), and the voltage across the film from 1.416 to 1.416 V (by 0%). Spin moves r²SCAN+rVV10's barriers by up to 0.137 eV (5.9% of its gap), and the voltage across the film from 1.527 to 1.725 V (by 13%).", "doubts": ["Some of these results are doubtful; see the notes after them."], "the_film's_bulk": {"lattice": "stress-free", "atoms_in_its_cell": 4, "that_cell's_r²SCAN+rVV10_edges_A": [3.181, 3.181, 5.181], "angles_deg": [90.0, 90.0, 120.0], "gaps_eV": {"r²SCAN+rVV10": 2.32, "PBEsol": 1.91, "LDA": 1.96, "RPBE": 2.01, "TASK": 3.0, "HSE06": 3.25}, "the_polar_phase's_r²SCAN+rVV10_polarisation_across_the_film_uC_per_cm2": 133.9, "its_PBEsol_optical_permittivity": 5.9}, "the_electrodes": {"crystal": "bcc Cr", "face": "Cr(110)", "r²SCAN+rVV10_bulk_a_b_c_A": [2.82, 2.82, 2.82], "principal_strains_to_fit_the_film_percent": [-0.3, -2.3], "atomic_planes": 5, "atoms_in_its_first_plane": {"Cr": 8}}, "on_switching": {"about": "The downward state is the upward one inverted. Each polarity has its own lowest interfaces, so these include any change in their bonding or registry, which a real electrode may not follow. The effective screening length is ε₀ times the barrier's change over the displacement field's, and is negative where that bonding outweighs the imperfect screening.", "either_electrode": {"electron_barrier_with_the_polarisation_pointing_away_less_towards_it_eV": {"r²SCAN+rVV10": -1.53, "PBEsol": -1.42, "LDA": -1.4, "RPBE": -1.44, "the_methods_agree_in_sign": "yes", "PBEsol_on_a_finer_k-mesh": -1.42, "r²SCAN+rVV10_with_spin": -1.73}, "r²SCAN+rVV10_effective_screening_length_A": -0.048}}, "polarised_upwards": {"outcome": "It stays polar, with 102% of the bulk's polarisation across its middle.", "between_the_outermost_cation_planes_A": 18.19, "barriers_at_the_bottom_and_top_eV": {"HSE06's edges on r²SCAN+rVV10's line-up": {"for_electrons": [0.28, 1.81], "for_holes": [2.95, 1.42]}, "r²SCAN+rVV10": {"for_electrons": [-0.09, 1.44], "for_holes": [2.38, 0.86]}, "PBEsol": {"for_electrons": [-0.27, 1.14], "for_holes": [2.16, 0.74]}, "LDA": {"for_electrons": [-0.21, 1.19], "for_holes": [2.15, 0.76]}, "RPBE": {"for_electrons": [-0.23, 1.22], "for_holes": [2.22, 0.77]}, "PBEsol_on_a_finer_k-mesh": {"for_electrons": [-0.27, 1.15], "for_holes": [2.16, 0.74]}, "r²SCAN+rVV10_with_spin": {"for_electrons": [-0.15, 1.57], "for_holes": [2.44, 0.72]}}, "upward_field_in_the_film_MV_per_cm": {"r²SCAN+rVV10": 8.4, "PBEsol": 7.8, "LDA": 7.7, "RPBE": 7.9}, "r²SCAN+rVV10_in_the_middle": {"upward_polarisation_of_its_structure_at_no_field_uC_per_cm2": 137.3, "upward_displacement_field_uC_per_cm2": 141.7, "strain_across_the_film_percent": 0.0}, "r²SCAN+rVV10_cation_planes_from_the_bottom": {"height_A": [0.0, 2.58, 5.17, 7.76, 10.35, 12.95, 15.54, 18.19], "cations'_offset_above_their_layer's_anions_A": [1.18, 0.65, 0.66, 0.66, 0.66, 0.66, 0.66, 0.72], "that_offset_in_the_bulk_A": [0.64, 0.64, 0.64, 0.64, 0.64, 0.64, 0.64, 0.64], "states_at_the_Fermi_level_per_eV_and_cation": [0.055, 0.0041, 0.00073, 0.00018, 0.00032, 0.0022, 0.016, 0.062], "cations'_mean_Bader_charge_e": [1.21, 1.62, 1.62, 1.62, 1.62, 1.62, 1.61, 1.1]}, "r²SCAN+rVV10_interfaces": {"bottom": {"outermost_cations_to_the_electrode's_first_plane_A": 2.28, "that_plane's_buckling_A": 0.64, "outermost_non-metals'_heights_beyond_those_cations_A": {"N": [0.55, 0.6, 0.68, 0.78, 3.31]}, "contacts_from_the_film_to_the_electrode": [{"pair": "N–Cr", "per_nm2": 36.5, "shortest_and_mean_A": [1.81, 2.03]}, {"pair": "Ga–Cr", "per_nm2": 31.9, "shortest_and_mean_A": [2.48, 2.67]}], "this_face_has_reacted": "The electrode took 1 of the film's N in each cell, against 5 of its cations in a plane.", "Bader_charge_of_the_electrode's_nearer_half_e_per_nm2": 8.71, "outermost_non-metals'_mean_Bader_charges_e": {"N": -1.6}, "search": "PET-MAD relaxed 192 structures, and DFT tried 4. In J/m² over the chosen one they had 0.10, 0.00, 0.10, 0.03 in r²SCAN+rVV10, roughly, and -0.02, 0.00, 0.10, 0.13 on PET-MAD."}, "top": {"outermost_cations_to_the_electrode's_first_plane_A": 2.4, "that_plane's_buckling_A": 0.25, "outermost_non-metals'_heights_beyond_those_cations_A": {"N": [-0.73, -0.73, -0.72, -0.71, -0.71]}, "contacts_from_the_film_to_the_electrode": [{"pair": "Ga–Cr", "per_nm2": 29.7, "shortest_and_mean_A": [2.54, 2.79]}], "the_film_is_reconstructed_here": "Its outermost cations lie up to 1.8 Å from the bulk's sites.", "Bader_charge_of_the_electrode's_nearer_half_e_per_nm2": 0.78, "outermost_non-metals'_mean_Bader_charges_e": {"N": -1.56}, "search": "PET-MAD relaxed 192 structures, and DFT tried 4. In J/m² over the chosen one they had 0.00, 0.15, 0.28, 0.20 in r²SCAN+rVV10, roughly, and 0.00, 0.02, 0.05, 0.26 on PET-MAD."}}, "r²SCAN+rVV10_structure": {"formula": "N40Ga40Cr40", "cell_A": [[0.0, 5.51, 0.0], [-7.953, 2.755, 0.0], [1.782, 1.076, 30.983]], "only_these_atoms_are_printed": "those from 0.7 Å inside the outermost cations' planes to 3.7 Å outside", "atoms_x_y_z_A": "N -2.98 4.85 -3.31; Cr -4.09 6.20 -2.51; Cr -6.02 4.71 -2.47; Cr -3.92 3.45 -2.47; Cr -2.00 1.96 -2.37; Cr -0.04 0.80 -2.28; Cr -5.96 7.52 -2.17; Cr -0.01 3.53 -2.06; Cr -1.90 4.74 -1.87; N -6.37 3.63 -0.78; N -1.57 0.90 -0.68; N -4.77 6.53 -0.60; N -3.19 3.76 -0.55; Ga -6.48 5.60 -0.10; Ga -7.92 8.03 -0.04; Ga -1.44 2.84 -0.03; Ga -4.75 2.83 0.07; Ga -3.25 5.61 0.10; Ga -6.35 7.38 18.18; Ga -7.94 4.61 18.20; Ga -3.19 1.87 18.20; Ga -4.75 4.61 18.20; Ga -1.55 4.62 18.20; Cr -4.36 3.09 20.47; Cr -0.34 0.33 20.50; Cr -0.35 3.17 20.58; Cr -6.32 4.55 20.58; Cr -4.34 5.91 20.59; Cr -2.33 1.78 20.64; Cr -2.36 4.53 20.65; Cr -6.31 7.28 20.72"}}, "notes_on_the_results": {"doubts": ["In this stack, the bottom face reacted in the search and isn't abrupt, as the electrode took 1 of the film's N in each cell, against 5 of its cations in a plane.", "In this stack, spin moves r²SCAN+rVV10's barriers by up to 0.137 eV (5.9% of its gap), and the voltage across the film from 1.527 to 1.725 V (by 13%).", "In this stack, in r²SCAN+rVV10 a band edge at a face is within 0.3 eV of the Fermi level or past it, so carriers may spill into the film and screen it more than they would with the true gap."]}, "run_times": ["r²SCAN+rVV10 relaxation of the film's bulk crystal in VASP (4 atoms): 376 s on 32 vCPUs (AMD EPYC).", "r²SCAN+rVV10, PBEsol, LDA, RPBE, TASK band edges of the film's bulk crystal in VASP (4 atoms): 32 s on 32 vCPUs (AMD EPYC).", "HSE06 band edges of the film's bulk crystal in VASP (4 atoms): 191 s on 32 vCPUs (AMD EPYC).", "r²SCAN+rVV10 Berry phases and PBEsol optical permittivity of the film's bulk crystal in VASP (4 atoms): 230 s on 32 vCPUs (AMD EPYC).", "r²SCAN+rVV10 relaxation of an electrode's bulk crystal in VASP (2 atoms): 142 s on 16 vCPUs (AMD EPYC).", "search for an interface's structure with the learned potential PET-MAD, 2 runs (80 atoms): 280 to 301 s each on 32 vCPUs (AMD EPYC, Intel Xeon).", "first relaxation of a capacitor with the learned potential PET-MAD, 8 runs (100 to 120 atoms): 14 to 24 s each on 8 vCPUs (AMD EPYC, Intel Xeon).", "r²SCAN+rVV10 relaxation of a capacitor in VASP, with steps from PET-MAD, 8 runs (100 to 120 atoms): 2,203 to 3,997 s each on 32 vCPUs (AMD EPYC, Intel Xeon).", "r²SCAN+rVV10 single point of a capacitor in VASP, with Bader charges by critic2 (120 atoms): 1,262 s on 32 vCPUs (AMD EPYC).", "PBEsol, LDA, RPBE single points of a capacitor in VASP (120 atoms): 1,688 s on 32 vCPUs (AMD EPYC).", "PBEsol single point of a capacitor in VASP (120 atoms): 1,378 s on 32 vCPUs (AMD EPYC).", "r²SCAN+rVV10 single point of a capacitor with spin in VASP (120 atoms): 6,436 s on 32 vCPUs (AMD EPYC).", "single points of a capacitor in VASP, with no result: 2,051 s on 32 vCPUs (AMD EPYC).", "r²SCAN+rVV10 band edges and Berry phase of a crystal that repeats the film's middle in VASP (4 atoms): 587 s on 32 vCPUs (Intel Xeon)."]}